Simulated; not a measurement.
{"series": "Ions by the loss of Et from HfEtClₙ, in the gas", "what_changes": "the number of Cl ligands, n", "about": "These values are gathered from the members' own records, and the series may have further members that aren't given here. A pair of members is compared in the methods that have both. The methods disagree on it if two put it in opposite orders, each by more than any stated margin, and it's otherwise too close to tell if one is within that margin. Signs are counted likewise. A percentage is null where the mean size is within the margin. Agreement between methods doesn't show that they're right.", "quantities": [{"quantity": "the threshold at 0 K of dissociative attachment, with the electron on what is lost, in eV", "methods_and_checks": ["A threshold is the least energy that an electron has to bring for the parts at rest, with no barrier or resonance calculated, and a negative one means that the step gives out energy. Single points in PySCF, in a triple-zeta basis with diffuse functions (quadruple zeta for CCSD(T)), on ωB97X-D3(BJ) structures, with a shared spin–orbit shift and, unless the value is vertical, zero-point energy. A member may never have been made. Each ion has the lowest form that any start reached. Other isomers weren't searched for, and may lie lower. Thresholds of attachment aren't checked against measurements."], "members": [{"member": "e⁻ + HfEt → Hf + C2H5⁻", "note": "One determinant may give only part of the spin–orbit lowering of the free Hf, so thresholds that produce it may be too high.", "ωB97M-V": 2.95, "PBE0-D3(BJ)": 3.09, "r²SCAN-D4": 3.05, "B2GP-PLYP-D3(BJ)": 3.07, "CCSD(T)": 2.97}, {"member": "e⁻ + HfEtCl → HfCl + C2H5⁻", "note": "In the reference determinant of B2GP-PLYP-D3(BJ), HfCl is a mixture of spins (⟨S²⟩ is 0.90, against 0.75 for a pure doublet), which makes B2GP-PLYP-D3(BJ) less sure.", "ωB97M-V": 3.15, "PBE0-D3(BJ)": 3.24, "r²SCAN-D4": 3.33, "B2GP-PLYP-D3(BJ)": 3.29, "CCSD(T)": 3.15}, {"member": "e⁻ + HfEtCl2 → HfCl2 + C2H5⁻", "note": "In the reference determinant of CCSD(T), HfCl2 is a mixture of spins (⟨S²⟩ is 0.51, against 0.00 for a pure singlet), which makes CCSD(T) and B2GP-PLYP-D3(BJ) less sure.", "ωB97M-V": 3.03, "PBE0-D3(BJ)": 3.33, "r²SCAN-D4": 3.38, "B2GP-PLYP-D3(BJ)": 3.25, "CCSD(T)": 3.05}, {"member": "e⁻ + HfEtCl3 → HfCl3 + C2H5⁻", "ωB97M-V": 3.44, "PBE0-D3(BJ)": 3.48, "r²SCAN-D4": 3.41, "B2GP-PLYP-D3(BJ)": 3.53, "CCSD(T)": 3.39}], "agreement": {"margin": 0.05, "all methods": {"on_each_member's_sign": {"agree": 4, "disagree": 0}, "on_each_pair's_order": {"agree": 4, "disagree": 1, "too_close_to_tell": 1}}, "PBE0-D3(BJ) against ωB97M-V": {"on_each_member's_sign": {"agree": 4, "disagree": 0}, "on_each_pair's_order": {"agree": 5, "disagree": 1}, "mean_difference": 0.143, "mean_absolute_difference_as_percent_of_the_mean_size": 4.5, "mean_absolute_difference_in_changes_between_members_as_percent_of_their_mean_size": 52.2}, "r²SCAN-D4 against ωB97M-V": {"on_each_member's_sign": {"agree": 4, "disagree": 0}, "on_each_pair's_order": {"agree": 4, "disagree": 0, "too_close_to_tell": 2}, "mean_difference": 0.15, "mean_absolute_difference_as_percent_of_the_mean_size": 5.3, "mean_absolute_difference_in_changes_between_members_as_percent_of_their_mean_size": 76.7}, "B2GP-PLYP-D3(BJ) against ωB97M-V": {"on_each_member's_sign": {"agree": 4, "disagree": 0}, "on_each_pair's_order": {"agree": 5, "disagree": 0, "too_close_to_tell": 1}, "mean_difference": 0.142, "mean_absolute_difference_as_percent_of_the_mean_size": 4.5, "mean_absolute_difference_in_changes_between_members_as_percent_of_their_mean_size": 25.8}, "CCSD(T) against ωB97M-V": {"on_each_member's_sign": {"agree": 4, "disagree": 0}, "on_each_pair's_order": {"agree": 6, "disagree": 0}, "mean_difference": -0.0025, "mean_absolute_difference_as_percent_of_the_mean_size": 0.7, "mean_absolute_difference_in_changes_between_members_as_percent_of_their_mean_size": 14.5}}}, {"quantity": "the threshold at 0 K of dissociative ionisation, in eV", "methods_and_checks": ["A threshold is the least energy that an electron has to bring for the parts at rest, with no barrier or resonance calculated, and a negative one means that the step gives out energy. Single points in PySCF, in a triple-zeta basis with diffuse functions (quadruple zeta for CCSD(T)), on ωB97X-D3(BJ) structures, with a shared spin–orbit shift and, unless the value is vertical, zero-point energy. A member may never have been made. Each ion has the lowest form that any start reached. Other isomers weren't searched for, and may lie lower. The check that follows covers only the members that are marked as within it. On 16 measured thresholds of dissociative ionisation (of halomethanes, three hydrides and three carbonyls), ωB97M-V is off by a mean of 0.25 eV (2.1%), which passes the limit of 3% that was set beforehand, as do its trends."], "members": [{"member": "e⁻ + HfEt → Hf⁺ + C2H5 + 2 e⁻", "note": "In ωB97M-V, Hf⁺ is a mixture of spins (⟨S²⟩ is 0.91, against 0.75 for a pure doublet), and no energy is corrected for that. One determinant may give only part of the spin–orbit lowering of the free Hf⁺, so thresholds that produce it may be too high.", "ωB97M-V": 9.16, "PBE0-D3(BJ)": 9.27, "r²SCAN-D4": 9.16, "B2GP-PLYP-D3(BJ)": 9.22, "CCSD(T)": 9.18}, {"member": "e⁻ + HfEtCl → HfCl⁺ + C2H5 + 2 e⁻", "note": "In ωB97M-V, HfCl⁺ is a mixture of spins (⟨S²⟩ is 0.39, against 0.00 for a pure singlet), and no energy is corrected for that.", "ωB97M-V": 9.89, "PBE0-D3(BJ)": 9.77, "r²SCAN-D4": 9.72, "B2GP-PLYP-D3(BJ)": 9.92, "CCSD(T)": 10.0}, {"member": "e⁻ + HfEtCl2 → HfCl2⁺ + C2H5 + 2 e⁻", "ωB97M-V": 10.45, "PBE0-D3(BJ)": 10.34, "r²SCAN-D4": 10.28, "B2GP-PLYP-D3(BJ)": 10.37, "CCSD(T)": 10.44}, {"member": "e⁻ + HfEtCl3 → HfCl3⁺ + C2H5 + 2 e⁻", "ωB97M-V": 10.97, "PBE0-D3(BJ)": 10.84, "r²SCAN-D4": 10.75, "B2GP-PLYP-D3(BJ)": 10.95, "CCSD(T)": 10.96}], "agreement": {"margin": 0.05, "all methods": {"on_each_member's_sign": {"agree": 4, "disagree": 0}, "on_each_pair's_order": {"agree": 6, "disagree": 0}}, "PBE0-D3(BJ) against ωB97M-V": {"on_each_member's_sign": {"agree": 4, "disagree": 0}, "on_each_pair's_order": {"agree": 6, "disagree": 0}, "mean_difference": -0.0625, "mean_absolute_difference_as_percent_of_the_mean_size": 1.2, "mean_absolute_difference_in_changes_between_members_as_percent_of_their_mean_size": 12.2}, "r²SCAN-D4 against ωB97M-V": {"on_each_member's_sign": {"agree": 4, "disagree": 0}, "on_each_pair's_order": {"agree": 6, "disagree": 0}, "mean_difference": -0.14, "mean_absolute_difference_as_percent_of_the_mean_size": 1.4, "mean_absolute_difference_in_changes_between_members_as_percent_of_their_mean_size": 11.0}, "B2GP-PLYP-D3(BJ) against ωB97M-V": {"on_each_member's_sign": {"agree": 4, "disagree": 0}, "on_each_pair's_order": {"agree": 6, "disagree": 0}, "mean_difference": -0.0025, "mean_absolute_difference_as_percent_of_the_mean_size": 0.5, "mean_absolute_difference_in_changes_between_members_as_percent_of_their_mean_size": 7.8}, "CCSD(T) against ωB97M-V": {"on_each_member's_sign": {"agree": 4, "disagree": 0}, "on_each_pair's_order": {"agree": 6, "disagree": 0}, "mean_difference": 0.0275, "mean_absolute_difference_as_percent_of_the_mean_size": 0.4, "mean_absolute_difference_in_changes_between_members_as_percent_of_their_mean_size": 6.5}}}, {"quantity": "the threshold at 0 K of dissociative attachment, with the electron on what remains, in eV", "methods_and_checks": ["A threshold is the least energy that an electron has to bring for the parts at rest, with no barrier or resonance calculated, and a negative one means that the step gives out energy. Single points in PySCF, in a triple-zeta basis with diffuse functions (quadruple zeta for CCSD(T)), on ωB97X-D3(BJ) structures, with a shared spin–orbit shift and, unless the value is vertical, zero-point energy. A member may never have been made. Each ion has the lowest form that any start reached. Other isomers weren't searched for, and may lie lower. Thresholds of attachment aren't checked against measurements."], "members": [{"member": "e⁻ + HfEtCl → HfCl⁻ + C2H5", "ωB97M-V": 2.58, "PBE0-D3(BJ)": 2.34, "r²SCAN-D4": 2.3, "B2GP-PLYP-D3(BJ)": 2.59, "CCSD(T)": 2.55}, {"member": "e⁻ + HfEtCl2 → HfCl2⁻ + C2H5", "ωB97M-V": 1.53, "PBE0-D3(BJ)": 1.66, "r²SCAN-D4": 1.7, "B2GP-PLYP-D3(BJ)": 1.56, "CCSD(T)": 1.48}, {"member": "e⁻ + HfEtCl3 → HfCl3⁻ + C2H5", "ωB97M-V": 1.86, "PBE0-D3(BJ)": 1.9, "r²SCAN-D4": 1.87, "B2GP-PLYP-D3(BJ)": 1.86, "CCSD(T)": 1.72}], "agreement": {"margin": 0.05, "all methods": {"on_each_member's_sign": {"agree": 3, "disagree": 0}, "on_each_pair's_order": {"agree": 3, "disagree": 0}}, "PBE0-D3(BJ) against ωB97M-V": {"on_each_member's_sign": {"agree": 3, "disagree": 0}, "on_each_pair's_order": {"agree": 3, "disagree": 0}, "mean_difference": -0.0233, "mean_absolute_difference_as_percent_of_the_mean_size": 6.9, "mean_absolute_difference_in_changes_between_members_as_percent_of_their_mean_size": 35.2}, "r²SCAN-D4 against ωB97M-V": {"on_each_member's_sign": {"agree": 3, "disagree": 0}, "on_each_pair's_order": {"agree": 3, "disagree": 0}, "mean_difference": -0.0333, "mean_absolute_difference_as_percent_of_the_mean_size": 7.7, "mean_absolute_difference_in_changes_between_members_as_percent_of_their_mean_size": 42.9}, "B2GP-PLYP-D3(BJ) against ωB97M-V": {"on_each_member's_sign": {"agree": 3, "disagree": 0}, "on_each_pair's_order": {"agree": 3, "disagree": 0}, "mean_difference": 0.0133, "mean_absolute_difference_as_percent_of_the_mean_size": 0.7, "mean_absolute_difference_in_changes_between_members_as_percent_of_their_mean_size": 2.9}, "CCSD(T) against ωB97M-V": {"on_each_member's_sign": {"agree": 3, "disagree": 0}, "on_each_pair's_order": {"agree": 3, "disagree": 0}, "mean_difference": -0.0733, "mean_absolute_difference_as_percent_of_the_mean_size": 3.7, "mean_absolute_difference_in_changes_between_members_as_percent_of_their_mean_size": 10.5}}}]}